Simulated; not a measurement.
{"formula": "Y4C2Te", "space_group": "Cmcm", "property": "electric field gradients and quadrupole couplings", "method": {"name": "r²SCAN", "program": "dft", "known_error": "In our tests on 74 crystals, none a known magnet or with a U, 83 quadrupole couplings lay typically 10% from the measured ones, but small ones can be far off, and in four salts with nearly degenerate d orbitals Fe's Mössbauer splittings were mostly 1.6 to 3 times too large."}, "notes": ["The gradients are for atoms at rest. Vzz is the tensor's principal value of largest size. A site's number counts its element's sites in the structure's order.", "Spin–orbit coupling is left out, which can move the gradients at and beside Te. In our tests it moved some heavy elements' by next to nothing, and Bi's in Bi₂Se₃ by over half.", "The gradients are those of the magnetic state, whose order, uneven filling of the orbitals or slight distortion can give a site a gradient or an asymmetry that the structure's symmetry forbids. Where it makes a site's atoms differ, the largest is given.", "The remaining notes are on the crystal's structure and ground state.", "r²SCAN can give a metal moments that are too large, or that the real one lacks, and can choose the wrong order."], "caution": "Some of these results are doubtful; see the notes after them.", "values": {"sites": {"Y1": {"Vzz_1e21_V_per_m2": 19.1, "asymmetry": 0.13}, "Y2": {"Vzz_1e21_V_per_m2": -15.7, "asymmetry": 0.37}, "Y3": {"Vzz_1e21_V_per_m2": 5.53, "asymmetry": 0.02}, "C": {"Vzz_1e21_V_per_m2": 0.47, "asymmetry": 0.09, "Vzz_axis": "at 87° to its shortest bond (to Y)"}, "Te": {"Vzz_1e21_V_per_m2": -13.4, "asymmetry": 0.05}}}, "structure": {"cell": {"a": 3.814, "b": 12.4, "c": 12.799}, "sites": [["Y", "4a", 0, 0, 0], ["Y", "4c", 0, 0.4185, 0.25], ["Y", "8f", 0, 0.257, 0.6023], ["C", "8f", 0, 0.3641, 0.0604], ["Te", "4c", 0, 0.109, 0.25]], "relaxed_in": "r²SCAN", "starting_structure": "a calculated one from the Alexandria database"}, "ground_state": {"method": "r²SCAN", "program": "dft", "energy_above_hull_meV_per_atom": 26, "magnetic_order": "antiferromagnetic"}, "notes_on_the_results": {"notes": ["Among the atoms of C, Vzz lies along 2 different directions.", "By Löwdin's projections, C's p orbital along the axis of Vzz holds 1.15 electrons, and the two across it 1.18 each on average. These counts move charge from anions to cations, so they compare only between sites with like neighbours, and to about 0.03 electron. In our tests an imbalance of under 0.2 electron followed the gradient poorly.", "At Y1, Y2, Y3 and Te, a coarser mesh of k-points may change the gradient by up to a quarter, or by 0.04 × 10²¹ V/m² where it is small."]}, "run_times": {"this_property": ["r²SCAN single point with electric field gradients, 2 runs (28 atoms, spin-polarised): 51 s (108 k-points) and 52 s (162 k-points) on 16 vCPUs (AMD EPYC).", "r²SCAN single point (28 atoms, 162 k-points, spin-polarised): 74 s on 16 vCPUs (AMD EPYC).", "Together these used 47 vCPU-minutes."]}}